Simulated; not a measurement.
{"film": "amorphous InGaZnO₄ of low density (4.75 g/cm³)", "defect": "one added H", "method": "Plane-wave PAW DFT in VASP 6.6.1, with the potentials In_d, Ga_d_GW, Zn, O and H, at 450 eV, in a periodic amorphous cell of about 72 metal atoms, made self-consistent at the one k-point (¼, ¼, ¼). Each run begins with a rough one in PBEsol, which in a charged cell gives a BRMIX warning, as it starts from neutral atoms. Every run is a single point at a structure that r²SCAN relaxed in our DFT code, in a cell that a learned potential had quenched. A defect's structure is a minimum from a search about one site. It needn't be the lowest there, nor its charge the stable one. The cell has one defect for about 100 O, and a uniform background cancels any charge. Its O are matched to the perfect film's by the least movement, which also names any vacant site, and a distance from the defect is from the nearest of that site and its H. r²SCAN and LAK are meta-GGAs, and HSE06 is a screened hybrid. A quadrupole coupling, as NMR sees it, is C_Q = eQV_zz/h, where V_zz is the largest principal value in size of the electric field gradient at the nucleus, with the atoms at rest and no spin. η is that tensor's asymmetry, from 0 to 1, and near 1 the sign of C_Q means little. Q is 2.85783 for ²H, −25.58 for ¹⁷O, 772 for ¹¹⁵In, 107 for ⁷¹Ga and 122 for ⁶⁷Zn, in mb (Pyykkö, Mol. Phys. 116, 1328, 2018), the last good to 8%. The cores are frozen, so their polarisation is left out. The atoms described are any H, any hydroxyl's O, the nearest metal to any H on metal and, where electrons are trapped, the nearby metal or pair of metals whose spheres gain most s electrons in r²SCAN. Beside an H, those must also match the metals that hold the electrons in our DFT code. If that leaves no O or no metal, the most changed one is added, which is that within 4 Å whose 1s level the defect moves most, up or down. In, Ga and Zn count as bonded to O within 2.65, 2.35 and 2.5 Å, and to H within 2.45, 2.2 and 2.25, and H to O within 1.3.", "film's_making": "The film is modelled by 8 cubic, periodic and stoichiometric cells of 168 atoms, with no surface and no hydrogen of their own. A learned potential cooled each from a melt, at 10 K/ps from 1,900 to 700 K, in a swollen box that it then released, which left it less dense, with wider voids. r²SCAN relaxed the cells to zero pressure, though a cube keeps a shear stress of about 1 GPa, and aged them: it put a vacancy (neutral, and +2) or a proton at each O, or a hydride beside each metal atom, relaxed, undid that and relaxed again, and kept any form that was over 0.04 eV lower with no O–O or metal–metal bond. A wider search can still find lower ones. A sputtered or ALD film isn't made so, and its structure may differ.", "known_errors": "Against PySCF's r²SCAN with all electrons in 11 small molecules, the gradients at In, Ga and Zn were on average 10 to 12% too small with the usual potentials, and 2 to 4% with semicore ones, which free the next s and p shells. With either they were about 4% too small at O, and 3% too large at H. In four cells of amorphous InGaZnO₄, semicore potentials raised In's by 10%, Ga's by 9% and Zn's by 4%. No value here is corrected for that. In five defects' cells with the usual potentials, a cutoff of 600 eV or four k-points moved an element's in r²SCAN by under 1% on average. No larger cell was tried, and no second code has repeated a film.", "lab_check": "Against seven measured couplings of Zn, Ga and O in crystalline oxides and hydroxides, r²SCAN's median miss was 20%, which misses our bar of 15%, LAK's 20% and HSE06's 18%. r²SCAN's were 20 to 26% too small at three Ga, 43% at the one Zn, and up to 17% too large at three O. With semicore potentials, which we tried afterwards, its median miss was 18%. We found none at In or H, or in a film.", "series": "Quadrupole couplings: added H atoms in amorphous InGaZnO₄ of low density (4.75 g/cm³)", "cell": {"name": "cell 3, site 92", "atoms_with_no_defect": "In24 Ga24 Zn24 O96", "side_Å": 13.65, "film's_density_g/cm³": 4.75}, "charge": "−1", "hydrogen_is": "H on metal", "atoms_within_4_Å_of_the_defect_or_described_below,_by_their_numbers_in_this_cell,_xyz_in_Å": "H 168: 0.00 0.00 0.00; Zn 54: 0.35 0.47 1.51; Zn 58: -0.54 -1.58 -0.06; O 117: -1.33 -1.68 -1.82; O 83: -0.79 -0.41 2.88; O 158: 0.90 -2.88 0.13; O 76: 0.34 2.29 2.10; O 130: 1.96 0.00 2.52; O 156: -1.85 -2.57 1.07; Ga 46: -2.17 -1.56 2.58; In 23: 2.78 -2.40 -0.87; Zn 71: 1.52 -2.90 2.04; In 5: 0.20 -2.23 -3.21; O 142: -0.44 3.92 -0.44; Ga 26: -0.38 3.73 1.37", "about_this_form": ["This form came from a search for H on metal, which usually isn't the lowest at this charge: in r²SCAN a hydroxyl beside a metal–metal bond is often lower.", "The film doesn't go back once this defect is undone, so its changes include a lasting rearrangement."], "nuclei": [{"nucleus": "²H of atom 168", "is": "an H on metal", "neighbours_(and_how_many_O_each_metal_has)": "Zn at 1.62 Å (3 O), Zn at 1.68 Å (3 O); nearest O at 2.81 and 3.01 Å", "C_Q_MHz": {"r²SCAN": 0.059, "LAK": 0.061, "HSE06": 0.06}, "η": {"r²SCAN": 0.64, "LAK": 0.64, "HSE06": 0.64}}, {"nucleus": "¹⁷O of atom 130", "is": "the most changed O within 4 Å", "neighbours_(and_how_many_O_each_metal_has)": "Zn at 1.96 Å (3 O), In at 2.09 Å (5 O), In at 2.12 Å (5 O)", "from_the_defect_Å": 3.19, "in_the_perfect_film": "Zn at 1.97 Å (4 O), Zn at 2.01 Å (4 O), In at 2.12 Å (5 O), In at 2.34 Å (6 O)", "moved_from_there_Å": 0.47, "in_the_perfect_film_in_r²SCAN": {"C_Q_MHz": -2.92, "η": 0.41}, "C_Q_MHz": {"r²SCAN": 4.12, "LAK": 3.88, "HSE06": 4.32}, "η": {"r²SCAN": 0.65, "LAK": 0.64, "HSE06": 0.66}}, {"nucleus": "⁶⁷Zn of atom 54", "is": "the nearest metal to an H on metal", "neighbours": "O at 1.92, 1.96 and 1.98 Å; H at 1.62 Å; nearest metal Zn at 2.74 Å", "from_the_defect_Å": 1.62, "in_the_perfect_film": "O at 1.89, 1.90, 1.97 and 2.19 Å; nearest metal Zn at 2.71 Å", "moved_from_there_Å": 0.3, "in_the_perfect_film_in_r²SCAN": {"C_Q_MHz": 38.2, "η": 0.35}, "C_Q_MHz": {"r²SCAN": -13.6, "LAK": -13.7, "HSE06": -14.7}, "η": {"r²SCAN": 0.54, "LAK": 0.56, "HSE06": 0.53}}], "other_atoms_within_4_Å": {"columns": "the atom (and its neighbours), its distance from the defect in Å, C_Q in MHz in the perfect film in r²SCAN, the same here in r²SCAN, LAK and HSE06, and η here in r²SCAN", "rows": ["Zn 58 (3 O and 1 H, was 4 O) 1.68 27.1 12.7 12.9 13.1 0.44", "O 117 (InGaZn) 2.81 4.91 4.77 4.37 4.97 0.83", "O 83 (InGaZn, was GaZn2) 3.01 -3.74 -4.14 -3.85 -4.34 0.92", "O 158 (In2Zn2, was InZn3) 3.02 -2.67 2.04 2.04 2.05 0.14", "O 76 (GaZn2) 3.13 4.75 5.10 4.64 5.30 0.35", "O 156 (Ga2Zn) 3.34 -4.09 5.27 4.88 5.48 0.72", "Ga 46 (4 O) 3.71 -9.5 -9.1 -9.1 -9.4 0.76", "In 23 (5 O) 3.77 195 -262 -256 -277 0.93", "Zn 71 (4 O) 3.86 19.9 -21.2 -21.4 -22.2 0.27", "In 5 (5 O) 3.91 -39 57 55 59 0.61", "O 142 (GaZn2) 3.96 5.63 5.83 5.44 5.96 0.30", "Ga 26 (4 O) 3.99 28.1 30.2 30.4 31.6 0.85"]}, "run_times": ["r²SCAN ground state, with core levels and field gradients, in VASP, 2 runs (168 to 169 atoms): 772 to 928 s each on 16 vCPUs (AMD EPYC, Intel Xeon).", "LAK ground state, with core levels and field gradients, in VASP (169 atoms): 843 s on 16 vCPUs (AMD EPYC).", "HSE06 ground state, with core levels and field gradients, in VASP (169 atoms): 3,508 s on 16 vCPUs (AMD EPYC)."]}